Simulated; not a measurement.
{"formula": "Sr2Pd4Ge3Sb", "space_group": "P-4m2", "property": "plasma frequency and Fermi velocity", "method": {"name": "r²SCAN", "program": "The DFT code and BoltzTraP2 26.3.1", "known_error": "In our tests on 28 metals, its plasma frequencies missed the measured ones by 13% in the median and were mostly too high, most of all in the magnets Fe and FeSn, at 1.7 and 2.6 times the measured."}, "notes": ["BoltzTraP2 interpolated the bands from 252 irreducible k-points. The sums over the Fermi surface are at 300 K, without spin–orbit coupling. The plasma frequency is Drude's, unscreened. All electrons are taken to have one mean free path λ, which isn't calculated. Correlations that make electrons heavier are left out."], "values": {"plasma_frequency_eV": 4.53, "rms_fermi_velocity_1e5_m_per_s": 6.08, "resistivity_times_mean_free_path_1e-16_ohm_m2": 15.2, "lowest_plasma_frequency_eV": 2.62, "highest_plasma_frequency_eV": 5.23, "resistivity_times_mean_free_path_along_best_axis_1e-16_ohm_m2": 11.3, "resistivity_times_mean_free_path_along_worst_axis_1e-16_ohm_m2": 48.9}, "structure": {"cell": {"a": 4.484, "c": 10.304}, "sites": [["Sr", "2g", 0, 0.5, 0.2448], ["Pd", "1a", 0, 0, 0], ["Pd", "1b", 0.5, 0.5, 0], ["Pd", "2g", 0, 0.5, 0.6399], ["Ge", "1c", 0.5, 0.5, 0.5], ["Ge", "2g", 0, 0.5, 0.8842], ["Sb", "1d", 0, 0, 0.5]], "relaxed_in": "r²SCAN", "starting_structure": "a calculated one from the Alexandria database"}, "ground_state": {"method": "r²SCAN", "program": "dft", "energy_above_hull_meV_per_atom": 32, "magnetic_order": "none"}, "notes_on_the_results": {"notes": ["The plasma frequency is 5.23 eV in the ab plane and 2.62 along c, with a root mean square of 4.53. On their own k-mesh, these sums have 0.44 states per eV and atom at the Fermi level.", "The resistivity times λ is 11.3 × 10⁻¹⁶ Ω m² in the ab plane and 48.9 along c, with a harmonic mean of 15.2."]}, "run_times": {"this_property": ["r²SCAN single point with band energies (10 atoms, 216 k-points, bands at 50 k-points): 23 s on 4 vCPUs (AMD EPYC).", "r²SCAN single point with band energies, 4 runs (10 atoms, 216 k-points): from 14 s (bands at 105 k-points) to 42 s (bands at 320 k-points) on 16 vCPUs (AMD EPYC), summing to 2.0 min.", "BoltzTraP2, band interpolation and Boltzmann transport, 3 runs (10 atoms, 7 bands): from 4 s (50 irreducible k-points) to 5 s (105 irreducible k-points) on 4 vCPUs (AMD EPYC), summing to 13 s.", "Together these used 34 vCPU-minutes."]}}